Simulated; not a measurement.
{"film": "amorphous In–Ga–Zn oxide (In:Ga:Zn = 1:3:6)", "defect": "one H in an oxygen vacancy", "method": "Plane-wave PAW DFT in VASP 6.6.1, with the potentials In_d, Ga_d_GW, Zn, O and H, at 450 eV, in a periodic amorphous cell of about 72 metal atoms, made self-consistent at the one k-point (¼, ¼, ¼). Each run begins with a rough one in PBEsol, which in a charged cell gives a BRMIX warning, as it starts from neutral atoms. Every run is a single point at a structure that r²SCAN relaxed in our DFT code, in a cell that a learned potential had quenched. A defect's structure is a minimum from a search about one site. It needn't be the lowest there, nor its charge the stable one. The cell has one defect for about 100 O, and a uniform background cancels any charge. Its O are matched to the perfect film's by the least movement, which also names any vacant site, and a distance from the defect is from the nearest of that site and its H. r²SCAN and LAK are meta-GGAs, and HSE06 is a screened hybrid. A quadrupole coupling, as NMR sees it, is C_Q = eQV_zz/h, where V_zz is the largest principal value in size of the electric field gradient at the nucleus, with the atoms at rest and no spin. η is that tensor's asymmetry, from 0 to 1, and near 1 the sign of C_Q means little. Q is 2.85783 for ²H, −25.58 for ¹⁷O, 772 for ¹¹⁵In, 107 for ⁷¹Ga and 122 for ⁶⁷Zn, in mb (Pyykkö, Mol. Phys. 116, 1328, 2018), the last good to 8%. The cores are frozen, so their polarisation is left out. The atoms described are any H, any hydroxyl's O, the nearest metal to any H on metal and, where electrons are trapped, the nearby metal or pair of metals whose spheres gain most s electrons in r²SCAN. Beside an H, those must also match the metals that hold the electrons in our DFT code. If that leaves no O or no metal, the most changed one is added, which is that within 4 Å whose 1s level the defect moves most, up or down. In, Ga and Zn count as bonded to O within 2.65, 2.35 and 2.5 Å, and to H within 2.45, 2.2 and 2.25, and H to O within 1.3.", "film's_making": "The film is modelled by 8 cubic, periodic and stoichiometric cells of 154 atoms, with no surface and no hydrogen of their own. A learned potential cooled each from a melt, at 10 K/ps from 1,900 to 700 K, at no pressure. r²SCAN relaxed the cells to zero pressure, though a cube keeps a shear stress of about 1 GPa, and aged them: it put a vacancy (neutral, and +2) or a proton at each O, or a hydride beside each metal atom, relaxed, undid that and relaxed again, and kept any form that was over 0.04 eV lower with no O–O or metal–metal bond. A wider search can still find lower ones. A sputtered or ALD film isn't made so, and its structure may differ.", "known_errors": "Against PySCF's r²SCAN with all electrons in 11 small molecules, the gradients at In, Ga and Zn were on average 10 to 12% too small with the usual potentials, and 2 to 4% with semicore ones, which free the next s and p shells. With either they were about 4% too small at O, and 3% too large at H. In four cells of amorphous InGaZnO₄, semicore potentials raised In's by 10%, Ga's by 9% and Zn's by 4%. No value here is corrected for that. In five defects' cells with the usual potentials, a cutoff of 600 eV or four k-points moved an element's in r²SCAN by under 1% on average. No larger cell was tried, and no second code has repeated a film.", "lab_check": "Against seven measured couplings of Zn, Ga and O in crystalline oxides and hydroxides, r²SCAN's median miss was 20%, which misses our bar of 15%, LAK's 20% and HSE06's 18%. r²SCAN's were 20 to 26% too small at three Ga, 43% at the one Zn, and up to 17% too large at three O. With semicore potentials, which we tried afterwards, its median miss was 18%. We found none at In or H, or in a film.", "series": "Quadrupole couplings: single H atoms in oxygen vacancies in amorphous In–Ga–Zn oxide (In:Ga:Zn = 1:3:6)", "cell": {"name": "cell 2, site 127", "atoms_with_no_defect": "In7 Ga21 Zn42 O84", "side_Å": 12.38, "film's_density_g/cm³": 5.44}, "charge": "−1", "hydrogen_is": "H on metal", "metals_about_the_vacant_site_in_the_perfect_film": "GaZn3", "atoms_within_4_Å_of_the_defect_or_described_below,_by_their_numbers_in_this_cell,_xyz_in_Å": "the vacant site: -0.08 -0.23 -0.08; H 153: 0.00 0.00 0.00; Ga 27: -0.48 -0.48 1.65; Zn 38: -1.38 0.90 -0.91; Zn 43: 1.64 1.06 0.05; O 119: -2.19 -0.88 1.26; Zn 32: -1.43 -2.01 -1.45; O 109: -0.05 1.00 2.54; O 133: 2.76 -0.32 0.79; O 78: -0.57 1.07 -2.67; O 75: -2.61 -0.47 -1.61; O 130: 0.29 -2.02 2.30; O 105: -2.07 2.34 0.16; O 84: 1.03 2.91 0.52; O 152: 0.02 -2.10 -2.63; O 85: 2.10 1.78 -1.64; Zn 40: -0.68 2.70 1.73; Zn 66: 0.59 -3.35 0.78; O 89: -1.21 -3.34 -0.10; Zn 50: 1.93 -2.07 -2.20; O 137: 2.00 -3.19 -0.53; Zn 58: 0.08 -0.45 -3.75; Zn 62: -2.71 -2.85 1.11; Ga 22: -3.50 0.07 2.16; Ga 23: -3.03 1.57 3.94", "about_this_form": ["A wider search in r²SCAN has since found a lower form at this site and charge.", "Its H is bonded as at charge +1, and metals nearby trap the two further electrons. Except in Ga-rich films with no In, such forms nearly always lie over their site's form at +1 in HSE06, even with the Fermi level at the conduction edge."], "nuclei": [{"nucleus": "²H of atom 153", "is": "an H on metal", "neighbours_(and_how_many_O_each_metal_has)": "Ga at 1.78 Å (3 O), Zn at 1.88 Å (3 O), Zn at 1.95 Å (3 O); nearest O at 2.68 and 2.73 Å", "C_Q_MHz": {"r²SCAN": -0.028, "LAK": -0.029, "HSE06": -0.03}, "η": {"r²SCAN": 0.92, "LAK": 0.92, "HSE06": 0.9}}, {"nucleus": "¹⁷O of atom 119", "is": "the most changed O within 4 Å", "neighbours_(and_how_many_O_each_metal_has)": "Ga at 1.80 Å (3 O), Ga at 1.85 Å (3 O), Zn at 2.03 Å (4 O)", "from_the_defect_Å": 2.58, "in_the_perfect_film": "Ga at 1.78 Å (4 O), Ga at 1.80 Å (4 O), Zn at 2.16 Å (5 O)", "moved_from_there_Å": 0.44, "in_the_perfect_film_in_r²SCAN": {"C_Q_MHz": 4.66, "η": 0.93}, "C_Q_MHz": {"r²SCAN": 4.13, "LAK": 3.9, "HSE06": 4.27}, "η": {"r²SCAN": 0.64, "LAK": 0.68, "HSE06": 0.67}}, {"nucleus": "⁷¹Ga of atom 27", "is": "the nearest metal to an H on metal", "neighbours": "O at 1.78, 1.80 and 1.85 Å; H at 1.78 Å; nearest metal Zn at 3.04 Å", "from_the_defect_Å": 1.78, "in_the_perfect_film": "O at 1.79, 1.80, 1.87 and 1.87 Å; nearest metal Zn at 3.11 Å", "moved_from_there_Å": 0.1, "in_the_perfect_film_in_r²SCAN": {"C_Q_MHz": -17.5, "η": 0.37}, "C_Q_MHz": {"r²SCAN": 27.5, "LAK": 27.5, "HSE06": 28.9}, "η": {"r²SCAN": 0.84, "LAK": 0.83, "HSE06": 0.83}}, {"nucleus": "⁷¹Ga of atom 22", "is": "a metal with a share of the trapped electrons", "neighbours": "O at 1.85, 1.90 and 1.91 Å; nearest metal Ga at 2.37 Å", "from_the_defect_Å": 4.1, "in_the_perfect_film": "O at 1.78, 1.81, 1.87 and 1.92 Å; nearest metal Zn at 2.84 Å", "moved_from_there_Å": 1.17, "s_electrons_gained_in_r²SCAN": 0.11, "in_the_perfect_film_in_r²SCAN": {"C_Q_MHz": -21.6, "η": 0.29}, "C_Q_MHz": {"r²SCAN": -22.6, "LAK": -24.3, "HSE06": -23.8}, "η": {"r²SCAN": 0.51, "LAK": 0.48, "HSE06": 0.5}}, {"nucleus": "⁷¹Ga of atom 23", "is": "a metal with a share of the trapped electrons", "neighbours": "O at 1.84, 1.87 and 1.93 Å; nearest metal Ga at 2.37 Å", "from_the_defect_Å": 5.21, "in_the_perfect_film": "O at 1.79, 1.79, 1.85 and 1.93 Å; nearest metal Zn at 2.84 Å", "moved_from_there_Å": 0.75, "s_electrons_gained_in_r²SCAN": 0.07, "in_the_perfect_film_in_r²SCAN": {"C_Q_MHz": 25.6, "η": 0.93}, "C_Q_MHz": {"r²SCAN": 17.3, "LAK": -18.1, "HSE06": 18.1}, "η": {"r²SCAN": 0.92, "LAK": 0.98, "HSE06": 0.95}}], "other_atoms_within_4_Å": {"columns": "the atom (and its neighbours), its distance from the defect in Å, C_Q in MHz in the perfect film in r²SCAN, the same here in r²SCAN, LAK and HSE06, and η here in r²SCAN", "rows": ["Zn 38 (3 O and 1 H, was 4 O) 1.88 -16.7 -22.4 -22.7 -23.4 0.95", "Zn 43 (3 O and 1 H, was 4 O) 1.95 18.4 31.5 31.8 32.1 0.69", "Zn 32 (3 O, was 4 O) 2.61 20.4 52.0 53.0 52.7 0.05", "O 109 (GaZn2) 2.73 4.69 4.56 4.29 4.68 0.81", "O 133 (GaZn2) 2.89 5.47 5.61 5.29 5.79 0.18", "O 78 (GaZn3) 2.93 3.79 4.90 4.69 4.98 0.21", "O 75 (GaZn3) 2.96 3.01 3.36 3.19 3.46 0.15", "O 130 (Ga3Zn) 3.01 -2.01 -2.30 -2.24 -2.41 0.38", "O 105 (GaZn3) 3.13 3.43 3.53 3.43 3.59 0.41", "O 84 (InZn3) 3.13 -2.63 -2.27 -2.19 -2.35 0.88", "O 152 (Zn4) 3.16 1.87 2.18 2.16 2.20 0.94", "O 85 (InGaZn) 3.21 5.30 5.41 5.02 5.61 0.37", "Zn 40 (5 O) 3.28 15.0 15.3 15.5 15.4 0.53", "Zn 66 (4 O) 3.30 -14.7 15.2 15.4 15.5 0.79", "O 89 (Zn4) 3.30 0.72 -1.46 -1.43 -1.48 0.68", "Zn 50 (4 O) 3.45 48.5 48.0 49.0 48.2 0.35", "O 137 (Zn4) 3.65 2.60 2.44 2.32 2.56 0.77", "Zn 58 (4 O) 3.68 19.3 -18.3 -18.6 -18.9 0.92", "Zn 62 (4 O, was 5 O) 3.89 -14.8 -16.9 -17.2 -17.5 0.69"]}, "run_times": ["r²SCAN ground state, with core levels and field gradients, in VASP, 2 runs (154 atoms): 357 to 454 s each on 16 vCPUs (AMD EPYC, Intel Xeon).", "LAK ground state, with core levels and field gradients, in VASP (154 atoms): 438 s on 16 vCPUs (AMD EPYC).", "HSE06 ground state, with core levels and field gradients, in VASP (154 atoms): 3,102 s on 16 vCPUs (Intel Xeon)."]}